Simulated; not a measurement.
{"formula": "BaPd6In12", "space_group": "R-3m", "property": "orbital make-up of the electronic states", "method": {"name": "r²SCAN, with Löwdin's projections of the states", "program": "our DFT code", "known_error": "In our tests on 61 crystals, our DFT code and VASP agreed within 0.05 eV on a centre and 1 point on a share nine times in ten, but another choice of orbitals often changes a share by 10 to 60% of itself, and typically moves a centre by 0.1 eV, or by 0.3 for an early metal's d and 0.7 for a metal's p."}, "notes": ["Our DFT code projects the states on free atoms' orbitals, made orthogonal by Löwdin's method, and our own script averages over energy, so counts and shares are approximate.", "A shell's centre is the mean energy of the middle 80% of its filled states, over all its element's atoms, and its marks are the means around their 10% and 90% points. Its count includes its share of the bonds, so a formally empty shell has one too.", "Energies are from the Fermi level, and states are counted down to −12 eV, or −17 for Ba 5p, In 5s and In 5p. A shell may have gaps between its marks, so its centre is a mean and needn't be a level. Weight in a distant band can pull a mark far out, and the centre too.", "Densities of states are of both spins, and are converged to about 5%, except beside narrow peaks and in dips. Those at the Fermi level are averaged over about 0.1 eV, so beside a steep edge they take in its tail.", "The rest of the states lies in shells that aren't named, such as most elements' outer s, or in no orbital, as between the atoms. Most metals' empty p shells aren't projected on, so their neighbours' counts and shares take in part of that weight.", "The empty d shell of Ba is projected on for the shares, and not for the counts.", "The d shell of Ba is wide enough to take in part of the neighbours' states, so its weight at the Fermi level can be too high.", "These states are calculated without spin–orbit coupling, which would split Ba 5p and In 5p."], "values": {"filled_shells": {"Ba 5p": {"electrons_per_atom": 6.0, "centre_eV": -14.58, "lower_mark_eV": -14.7, "upper_mark_eV": -14.5}, "Pd 4d": {"electrons_per_atom": 9.3, "centre_eV": -3.5, "lower_mark_eV": -4.8, "upper_mark_eV": -2.3}, "In 5s": {"electrons_per_atom": 1.1, "centre_eV": -5.77, "lower_mark_eV": -8.6, "upper_mark_eV": -1.4}, "In 5p": {"electrons_per_atom": 2.0, "centre_eV": -3.44, "lower_mark_eV": -7.5, "upper_mark_eV": -0.7}}, "states_at_the_fermi_level_per_eV_per_atom": 0.41, "mean_states_per_eV_per_atom_in_ranges_from_the_fermi_level": {"−1.5 to 0 eV": 0.34, "−0.3 to 0 eV": 0.35, "0 to 0.3 eV": 0.43, "0 to 1.5 eV": 0.36}, "shares_at_the_fermi_level_percent": {"In 5p": 54, "In 5s": 19, "Pd 4d": 17, "Ba 5d": 4, "the rest": 7}, "states_at_the_fermi_level_per_eV_per_atom_of_its_element": {"Ba 5d": 0.3, "Pd 4d": 0.22, "In 5s": 0.12, "In 5p": 0.35}}, "structure": {"cell": {"a": 12.441, "c": 9.515}, "sites": [["Ba", "3a", 0, 0, 0], ["Pd", "18h", 0.1426, 0.8574, 0.5863], ["In", "18g", 0.3813, 0, 0.5], ["In", "18h", 0.0864, 0.9136, 0.3311]], "relaxed_in": "r²SCAN", "starting_structure": "a calculated one from the Alexandria database"}, "ground_state": {"method": "r²SCAN", "program": "our DFT code", "energy_above_hull_meV_per_atom": 70, "magnetic_order": "none"}, "notes_on_the_results": {"notes": ["Within 1.5 eV of the Fermi level the density of states, per eV and atom and averaged over about 0.1 eV, is highest (0.43) at +0.05 eV. Within 1.5 eV of the Fermi level it is lowest (0.27) at −0.45 eV."]}, "run_times": {"this_property": ["Our DFT code, r²SCAN single point with density of states, 2 runs (19 atoms, 5×5×5 k-mesh, 9×9×9 k-mesh for the density of states): 78 to 93 s each on 16 vCPUs (Intel Xeon).", "Of these, the runs added for the analysis of the shells (methods run: r²SCAN) used 21 vCPU-minutes.", "Of these, the runs added for the analysis of the Fermi level (methods run: r²SCAN) used 25 vCPU-minutes.", "A calculation may also rest on runs that weren't added for it."]}}